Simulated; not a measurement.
{"formula": "K", "space_group": "Im-3m", "property": "relaxed structure and ground state", "method": {"name": "MS2", "program": "VASP 6.6.1", "in_general": "The crystal is relaxed with density functional theory in VASP, a plane-wave PAW code, using MS2, a meta-GGA functional, with spin. DFT starts from a learned potential's guess (PET-MAD or PET-OMat) where that lies near the starting structure, and from the starting structure too where the guess goes far. A few collinear magnetic orders are tried wherever a moment survives, and the relaxation keeps the starting symmetry unless such an order lowers it. All this is at 0 K, for perfectly ordered crystals, without zero-point energy, spin–orbit coupling, a Hubbard U or long-range dispersion forces. VASP gives the energies, forces and stresses, and our own optimiser moves the atoms and the cell, with the stress corrected for the finite cutoff. In our tests, runs on one structure settled in states up to 0.17 eV per atom apart, and volumes were up to 8% too small."}, "values": {"volume_Å3_per_atom": 74.11, "density_g_per_cm3": 0.88, "formation_energy_eV_per_atom": 0.0, "band_gap_eV": 0.0, "magnetic_order": "none"}, "structure": {"cell": {"a": 5.292}, "sites": [["K", "2a", 0, 0, 0]], "relaxed_in": "MS2", "starting_structure": "a measured one from the Crystallography Open Database", "before_relaxation": {"space_group": "Im-3m", "cell": {"a": 5.247}, "sites": [["K", "2a", 0, 0, 0]]}}, "measured": ["Measured at 78 K: a = 5.247 Å (Barrett, Acta Crystallographica, 1956; COD 9011007). The relaxed volume is 2.6% larger."], "notes_on_the_results": {"notes": ["Relaxed K: space group Im-3m, 1 atom in the primitive cell, 74.11 Å³ per atom, 0.88 g/cm³", "Neighbours: K has 8 K at 4.58 Å [cube].", "Formation energy: 0.000 eV per atom, from bcc K (space group Im-3m).", "Magnetism: no moments survive from a start with parallel spins. The first, coarse run had moments, which died in the relaxation.", "Band gap (MS2): none, so it is a metal. The density of states at the Fermi level, averaged over about 0.1 eV, is 0.75 per eV per atom."]}, "run_times": {"this_calculation": ["VASP, MS2 single point (1 atom, 4×4×4 k-mesh, spin-polarised, light settings): 25 s on 4 vCPUs (AMD EPYC).", "The learned potential PET-OMat, finite-difference Hessian to precondition DFT's relaxation, 3 runs (1 atom): 7 to 11 s each on 4 vCPUs, summing to 26 s.", "VASP, MS2 relaxation, 3 runs (1 atom, 3 steps): from 82 s (12×12×12 k-mesh) to 2.3 min (9×9×9 k-mesh, spin-polarised) on 4 vCPUs (AMD EPYC), summing to 5.7 min.", "VASP, MS2 single point with band energies (1 atom, 9×9×9 k-mesh, bands at 72 k-points): 48 s on 4 vCPUs (AMD EPYC).", "Together these used 29 vCPU-minutes."]}}